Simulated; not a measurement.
{"formula": "Rb2Y2PaTe6", "space_group": "C2/m", "property": "Bader charges", "method": {"name": "r²SCAN+rVV10, with Bader's analysis of the density", "program": "our DFT code", "known_error": "In our tests on over 100 crystals, our DFT code's and VASP's mean charges of an element differed by 0.01 e in the median, and by about 0.3 e at most, in perchlorates, where our DFT code's match a calculation with all the electrons."}, "notes": ["A Bader charge is not an oxidation state: in a salt it's usually smaller, and in an alloy it also counts how the atoms share the space.", "Our own script averages the atoms' charges, and gives any maximum of the density on a bond between two like atoms of a non-metal or metalloid to those atoms.", "The values leave out spin–orbit coupling.", "The remaining notes are on the crystal's structure and ground state.", "Few compounds of Pa have been made, so a missing competing phase is likelier than usual.", "A partly filled 5f shell has several states in r²SCAN, and a calculation can end in one that is up to 0.1 eV per atom above the lowest, with another gap and another ranking of the magnetic orders.", "With moments on an open 5f shell, the gap in r²SCAN+rVV10 was typically one to two thirds of HSE06's in our tests, both without spin–orbit coupling, which may narrow them.", "With spin–orbit coupling a gap in r²SCAN+rVV10 is usually too narrow, so it needn't be nearer the real one than the gap without.", "r²SCAN+rVV10 can choose the wrong magnetic order, or give one to a crystal that really has none."], "caution": "The crystal's structure or ground state is in some doubt; see the notes after the results.", "structure": {"cell": {"a": 7.673, "b": 13.297, "c": 8.985, "beta": 106.62}, "sites": [["Rb", "4g", 0, 0.1664, 0], ["Y", "4h", 0, 0.3325, 0.5], ["Pa", "2c", 0, 0, 0.5], ["Te", "4i", 0.2683, 0, 0.2989], ["Te", "8j", 0.2356, 0.1655, 0.7023]], "relaxed_in": "r²SCAN+rVV10", "starting_structure": "a calculated one from the Alexandria database"}, "values": {"mean_charges_e": {"Rb": 0.8, "Y": 1.87, "Pa": 1.93, "Te": -1.21}, "mean_basin_volumes_Å3": {"Rb": 30.5, "Y": 16.5, "Pa": 23.3, "Te": 50.6}}, "ground_state": {"method": "r²SCAN+rVV10", "program": "our DFT code", "energy_above_hull_meV_per_atom": 8, "magnetic_order": "ferromagnetic", "kind_of_order_is_decided_in_this_method": false}, "notes_on_the_results": {"notes": ["The basins leave out 4% of the cell, where the density is under 0.001 electrons per bohr³.", "The remaining notes are on the crystal's structure and ground state.", "The ground state's moments on protactinium are the spins alone, without the orbital moments that spin–orbit coupling brings. The real moments on protactinium, and their order, may be quite different, or they may vanish.", "The magnetic order is undecided, since the lowest states are too close to rank with confidence. The spins lie 7.7 Å or more apart and hardly couple, so they would be paramagnetic at all but the lowest temperatures."]}, "run_times": {"this_property": ["Our DFT code, r²SCAN+rVV10 single point with Bader charges (11 atoms, 100 k-points, spin-polarised): 90 s on 16 vCPUs (Intel Xeon)."]}}